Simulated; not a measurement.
{"formula": "Ge2B2O5", "space_group": "P1", "property": "large polarons", "method": {"name": "r²SCAN, by Fröhlich's model and Feynman's solution of it, from the band masses, the Born charges and the vibrations at Γ", "program": "dft", "known_error": "In our tests on six simple semiconductors and halides, the electrons' coupling lay within 20% of the value that follows from measurements in five (listed by Devreese, arXiv:cond-mat/0004497) and was half of it in CuCl (whose measured phonon we took from memory), and holes, edges of d or f bands and compounds of Pb, Bi or Po weren't tested."}, "notes": ["Masses are in electron masses, at the polar phonons' energy from each band edge, and α is the Fröhlich coupling. The model leaves out short-range forces, which can trap a carrier whatever its α.", "Here k is in the reciprocal vectors of the cell that is given.", "The remaining notes are on the crystal's structure and ground state.", "The gap in r²SCAN is typically 20 to 30% too narrow, by our tests."], "structure": {"cell": {"a": 6.598, "b": 7.088, "c": 7.686, "alpha": 76.7, "beta": 77.34, "gamma": 72.99}, "sites": [["Ge", "1a", 0, 0, 0], ["Ge", "1a", 0.0089, 0.0048, 0.5608], ["Ge", "1a", 0.1964, 0.4767, 0.3283], ["Ge", "1a", 0.5742, 0.9686, 0.8607], ["Ge", "1a", 0.6972, 0.4609, 0.6096], ["Ge", "1a", 0.7679, 0.4244, 0.1838], ["B", "1a", 0.0496, 0.6087, 0.7993], ["B", "1a", 0.1962, 0.2749, 0.699], ["B", "1a", 0.2046, 0.3166, 0.0078], ["B", "1a", 0.5095, 0.8182, 0.4039], ["B", "1a", 0.5388, 0.1186, 0.1699], ["B", "1a", 0.5529, 0.1175, 0.4889], ["O", "1a", 0.0129, 0.235, 0.0799], ["O", "1a", 0.0551, 0.1361, 0.7403], ["O", "1a", 0.0743, 0.4855, 0.6781], ["O", "1a", 0.1238, 0.5327, 0.96], ["O", "1a", 0.3227, 0.229, 0.8467], ["O", "1a", 0.3331, 0.2558, 0.521], ["O", "1a", 0.3383, 0.2793, 0.1468], ["O", "1a", 0.4924, 0.9245, 0.2339], ["O", "1a", 0.5086, 0.62, 0.4498], ["O", "1a", 0.542, 0.9111, 0.531], ["O", "1a", 0.6438, 0.1731, 0.2977], ["O", "1a", 0.6868, 0.1083, 0.9946], ["O", "1a", 0.686, 0.139, 0.6125], ["O", "1a", 0.9134, 0.4036, 0.3877], ["O", "1a", 0.9455, 0.8077, 0.7632]], "relaxed_in": "r²SCAN", "starting_structure": "a guess, made by putting other elements into another crystal's structure, and relaxing or resizing it with learned potentials"}, "values": {"electron_frohlich_coupling": 3.48, "electron_polaron_binding_meV": 221, "electron_polaron_mass_m_e": 3.3, "hole_frohlich_coupling": null, "hole_polaron_binding_meV": null, "hole_polaron_mass_m_e": null, "mean_longitudinal_polar_phonon_meV": 61}, "ground_state": {"method": "r²SCAN", "program": "dft", "energy_above_hull_meV_per_atom": 100, "magnetic_order": "none"}, "notes_on_the_results": {"notes": ["ε∞ is 3.65 and ε₀ is 10.1, and 1/ε∞ − 1/ε₀, as a mean over directions, is 0.175. The longitudinal polar modes that screen most lie between 19 and 166 meV. One mean stands for them only roughly.", "Electrons, at the zone-boundary point k = (0, 0.5, 0): the conductivity mass is 1.3, and α uses ⟨√m⟩² = 1.5. Summed over the polar modes, α is 3.48, and with a mean phonon of 60 meV the length √(ħ/2mω) is 6.5 Å. The polaron is bound by 221 meV, and its mass is 3.3. With the band's anisotropy, the coupling is taken to add to the polaron's mass as α = 3.97 would in a round band. By direction and band, the masses run from about 0.88 to 4.8 or more, so one mass stands for them only roughly.", "Holes, at a point near k = (0.31, 0.04, 0.4): the conductivity mass is 11, and α uses ⟨√m⟩² = 12. Summed over the polar modes, α is 9.65, and with a mean phonon of 61 meV the length √(ħ/2mω) is 2.3 Å. The polaron is bound by 775 meV, and its mass is 1100. The polaron's binding and mass are unsure, since so strongly coupled a carrier may well trap itself and hop, which a large polaron's model doesn't describe. None of these numbers for the holes counts as a value, since in r²SCAN another valley at a point near k = (0.49, 0.5, 0.5), or a flat stretch of the band, lies within 0.05 eV of their edge, and the model leaves that out."]}, "run_times": {"this_property": ["r²SCAN DFPT Γ-point phonons, permittivity and Born charges with their ground state (27 atoms, 36 k-points, further k-points of its own for the field's response): 4.5 min on 16 vCPUs (Intel Xeon).", "r²SCAN single point with band energies, 6 runs (27 atoms, 36 k-points): from 14 s (bands at 1 k-point) to 2.0 min (bands at 393 k-points) on 16 vCPUs (Intel Xeon), summing to 4.7 min.", "Together these used 2.5 vCPU-hours."]}}